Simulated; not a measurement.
{"fragment": "Zn(C2H5)Br", "formula": "ZnC2H5Br", "face": "W(110)", "about": "Part of a network of reactions for the thermal atomic layer deposition of W on itself. The slab was cut from the crystal at rev-vdW-DF2's lattice (a = 3.172 Å), and is 6.7 Å thick, with its lowest 50% of atoms held. In rev-vdW-DF2's tests of this slab with Cl, CO and an adatom, a finer k-mesh than the energies' moved an energy of adsorption by up to 0.04 eV (2.1%), a wider cell (where the site was the same) by 0.010 eV (0.5%), and more held layers by 0.02 eV (0.8%), where the percentages are of those energies' mean size.", "method": "Plane-wave PAW DFT. rev-vdW-DF2 made the structures and vibrations, from starts that learned potentials proposed, and r²SCAN+rVV10, optB88-vdW and RPBE are single points on those structures. optB88-vdW is close kin to rev-vdW-DF2, so their agreement shows little, and RPBE has no dispersion, so it binds large fragments too weakly. A star marks what is adsorbed. Each fragment is alone in its cell on a clean face, where a film that grows is crowded and rough. Energies are electronic, with no zero-point energy unless they say so. The slab is W64, with its lowest 32 atoms held, in a cell of 1.14 nm² by 25 Å, with a dipole correction. Its k-mesh is 3×3 for structures and 3×3 for energies, which are extrapolated from a Gaussian smearing of 0.2 eV. Each energy had a search for lower electronic states. rev-vdW-DF2's also tested for a magnet, and the other methods have spin only where it found one. Free molecules and solids were relaxed in rev-vdW-DF2 too, in cells and meshes of their own, and each method has one cutoff for them and the slab. Atoms count as bonded within 1.22 times the sum of their covalent radii plus 0.1 Å, and hollows of different stacking aren't told apart. Wavenumbers are with the slab held still, so by the reduced mass the stretch of a bond to one of its atoms is too low, by up to about half where that atom is much the lighter.", "search": "The learned potential PET-MAD relaxed 112 starts, which were made by docking it at random sites. Another learned potential relaxed 144 more starts. DFT relaxed 2 of the proposed structures.", "known_errors": ["Against 9 binding energies of H, O and small molecules on Ru, Rh and Ir, derived from measurements, the mean absolute error was 0.33 eV (29% of the mean size) in rev-vdW-DF2, 0.49 (43%) in r²SCAN+rVV10, 0.33 (29%) in optB88-vdW and 0.29 (25%) in RPBE. In rev-vdW-DF2, all of them were too strong. RPBE's error is mostly that of NH₃ and two alkanes, which it binds too weakly or not at all. In rev-vdW-DF2, 7 differences between them of over 0.2 eV (0.61 on average) were 25% off, and 100% had the right sign. So rev-vdW-DF2 missed our pass mark (0.2 eV and 25%, with differences under 50% off and 85% right in sign). Trends between faces are barely tested. No measured case had a halogen, a precursor or a large ligand, or was on Mo or a compound.", "In all 26 whole reactions that were checked against tabulated enthalpies (of metal halides, carbonyls and RuO₄), all four methods put the way from the gaseous precursor to the film too far uphill, by a mean 1.6 to 1.9 eV a molecule (47% to 57% of the mean size). Their spread doesn't show this error, and how it's shared among the steps is unknown.", "A random 75 early fragments were searched again, about three times as hard and from another seed. In rev-vdW-DF2 that found a state over 0.1 eV lower (3% of a mean formation energy) in 6 of them, by at most 0.8 eV. The larger ones among them had had about 50 to 65 starts on PET-MAD, where later ones have 112."], "first_starts_that_became_something_else_on_PET-MAD": {"Zn(C2H5)* + Br*": 106, "Zn* + C2H5* + Br*": 5}, "outcome": "No minimum was found in which it stays whole. In rev-vdW-DF2 the lowest of its starts relaxed to Zn(C2H5)* + Br*.", "run_times": ["a search for a fragment's poses with the learned potential PET-MAD (73 atoms): 266 s on 16 vCPUs (Intel Xeon).", "relaxations with a learned potential, and not DFT (73 atoms): 29 s on one shared H100.", "rev-vdW-DF2 relaxation of a slab, 3 runs (64 to 73 atoms): 78 to 1,293 s each on 16 vCPUs (Intel Xeon).", "rev-vdW-DF2 single point on a slab, with a search for lower electronic states, 2 runs (64 atoms): 122 to 322 s each on 16 vCPUs (AMD EPYC, Intel Xeon).", "r²SCAN+rVV10 single point on a slab, with a search for lower electronic states (64 atoms): 151 s on 16 vCPUs (AMD EPYC).", "optB88-vdW single point on a slab, with a search for lower electronic states (64 atoms): 45 s on 16 vCPUs (AMD EPYC).", "RPBE single point on a slab, with a search for lower electronic states (64 atoms): 29 s on 16 vCPUs (AMD EPYC)."]}